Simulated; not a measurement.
{"formula": "NaGdCoWO6", "space_group": "P2_1", "property": "Bader charges", "method": {"name": "r²SCAN+U (U = 2.3 eV on Co and 3 eV on W), with Bader's analysis of the density", "program": "our DFT code", "known_error": "In our tests on over 100 crystals, our DFT code's and VASP's mean charges of an element differed by 0.01 e in the median, and by about 0.3 e at most, in perchlorates, where our DFT code's match a calculation with all the electrons."}, "notes": ["Sites are numbered by element in the order of the structure's list, and are given only where an element's atoms differ by 0.05 e or more.", "A Bader charge is not an oxidation state: in a salt it's usually smaller, and in an alloy it also counts how the atoms share the space.", "Our own script averages the atoms' charges, and gives any maximum of the density on a bond between two like atoms of a non-metal or metalloid to those atoms.", "The values leave out spin–orbit coupling.", "The remaining notes are on the crystal's structure and ground state.", "In our tests on oxides, the gap in r²SCAN with a U missed measured ones by 0.5 eV on average, and was about as often too wide as too narrow.", "r²SCAN+U can choose the wrong magnetic order, or give one to a crystal that really has none."], "structure": {"cell": {"a": 5.388, "b": 5.543, "c": 7.811, "beta": 90.28}, "sites": [["Na", "2a", 0.2457, 0, 0.0008], ["Gd", "2a", 0.2637, 0.0968, 0.5004], ["Co", "2a", 0.2501, 0.5419, 0.7519], ["W", "2a", 0.2409, 0.5374, 0.2334], ["O", "2a", 0.0479, 0.2195, 0.7802], ["O", "2a", 0.074, 0.2422, 0.2137], ["O", "2a", 0.1504, 0.5061, 0.4938], ["O", "2a", 0.3313, 0.5689, 0.011], ["O", "2a", 0.4412, 0.8125, 0.312], ["O", "2a", 0.4698, 0.8403, 0.6905]], "relaxed_in": "r²SCAN+U (U = 2.3 eV on Co and 3 eV on W)", "starting_structure": "a calculated one from the Open Quantum Materials Database"}, "values": {"mean_charges_e": {"Na": 0.89, "Gd": 2.18, "Co": 1.45, "W": 3.16, "O": -1.28}, "charges_of_unlike_sites_e": {"O1": -1.24, "O2": -1.25, "O3": -1.35, "O4": -1.2, "O5": -1.31, "O6": -1.32}, "mean_basin_volumes_Å3": {"Na": 8.1, "Gd": 13.7, "Co": 9.1, "W": 8.6, "O": 12.9}}, "ground_state": {"method": "r²SCAN+U", "program": "our DFT code", "energy_above_hull_meV_per_atom": 0, "magnetic_order": "antiferromagnetic"}, "run_times": {"this_property": ["Our DFT code, r²SCAN+U single point with Bader charges (40 atoms, 96 k-points, spin-polarised): 3.1 min on 16 vCPUs (AMD EPYC)."]}}